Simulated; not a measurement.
{"formula": "CaY2Se4", "space_group": "Imma", "property": "lattice thermal conductivity", "of": {"temperature_K": 300}, "method": {"name": "the phonons' Boltzmann equation with three-phonon, four-phonon and isotope scattering, and wave-like tunnelling between branches, on forces from r²SCAN+rVV10", "program": "The DFT code, phono3py 4.13 and FourPhonon 1.3, with our own scripts for the force constants", "known_error": "In our test of r²SCAN near 300 K on 44 crystals that are bonded in three dimensions, it lay typically 13% above single crystals' measured values and 50% above polycrystals', and one in ten was off by a factor of 2."}, "notes": ["The crystal is taken as perfectly ordered, and any mixing of its elements on one kind of site, as in a solid solution, would usually lower the conductivity, and greatly if their masses differ widely.", "The conductivity is a mean over directions, for the perfect lattice as it is at 0 K, whether or not that survives to this temperature.", "The force constants were fitted to the forces in 100 randomly displaced supercells, with Born charges found by perturbation theory with r²SCAN.", "The strongest bonds set the cubic forces' share, which says little of a loosely held atom.", "The carriers' medians are weighted by the heat that each mode carries, and that of the free path needn't be the product of the other two. These medians follow whichever modes still carry the heat, so more scattering can raise them.", "Branches are counted from the lowest at each wavevector.", "The phonons' mesh has 490 wavevectors, and a listed mode's share of the heat is that of all its equivalent wavevectors together. The modes nearest Γ also stand for the longer waves that the mesh misses, so their shares, and those of the lowest frequencies, depend on the mesh.", "Tunnelling between branches is in the conductivity, and is left out of the shares of the heat and of the medians.", "An element's sites are numbered in the order in which the structure lists them.", "Wavevectors q are in the reciprocal axes of the conventional cell.", "The remaining notes are on the crystal's structure and ground state.", "The gap in r²SCAN+rVV10 is typically 20 to 30% too narrow, by our tests."], "caution": "The crystal's structure or ground state is in some doubt; see the notes after the results.", "values": {"conductivity_W_per_m_K": 4.6, "conductivity_by_axis_W_per_m_K": {"a": 5.5, "b": 4.0, "c": 4.4}, "isotopically_pure_conductivity_W_per_m_K": 4.7, "conductivity_in_100_nm_grains_W_per_m_K": 2.9, "conductivity_by_axis_within_one_100_nm_grain_W_per_m_K": {"a": 3.6, "b": 2.4, "c": 2.8}, "frequency_below_which_heat_is_carried_in_100_nm_grains_cm-1": {"50%": 64, "90%": 152}, "percent_of_heat_by_the_lowest_three_branches_in_100_nm_grains": 51, "lattice_thermal_diffusivity_mm2_per_s": 3.3, "isochoric_heat_capacity_MJ_per_m3_K": 1.42, "heat_carriers": {"median_free_path_nm": 36, "median_speed_km_per_s": 2.2, "median_lifetime_ps": 17, "percent_of_heat_capacity_that_carries_half_the_heat": 1.5}, "frequency_below_which_heat_is_carried_cm-1": {"50%": 47, "90%": 133}, "percent_of_heat_by_frequency_cm-1": {"0 to 20": 18, "20 to 40": 25, "40 to 60": 22, "60 to 80": 11, "80 to 100": 9, "100 to 120": 5, "120 to 140": 3, "140 to 160": 3, "160 to 180": 2, "over 180": 3}, "percent_of_heat_by_branch": {"1": 29, "2": 19, "3": 18, "4": 3, "5": 5, "6": 3, "7 to 42": 23}, "modes_that_carry_the_most_heat": [{"branch": 1, "at": "q = (0, 1/7, 0)", "equivalent_wavevectors": 2, "frequency_cm-1": 14, "speed_km_per_s": 2.3, "lifetime_ps": 340, "percent_of_heat": 3.3}, {"branch": 2, "at": "q = (1/7, 1/7, 0)", "equivalent_wavevectors": 4, "frequency_cm-1": 20, "speed_km_per_s": 2.3, "lifetime_ps": 200, "percent_of_heat": 3.1}, {"branch": 1, "at": "q = (1/7, 1/7, 1/5)", "equivalent_wavevectors": 8, "frequency_cm-1": 24, "speed_km_per_s": 2.3, "lifetime_ps": 100, "percent_of_heat": 3.0}, {"branch": 2, "at": "q = (0, 0, 1/5)", "equivalent_wavevectors": 2, "frequency_cm-1": 14, "speed_km_per_s": 2.4, "lifetime_ps": 270, "percent_of_heat": 2.8}, {"branch": 1, "at": "q = (0, 0, 1/5)", "equivalent_wavevectors": 2, "frequency_cm-1": 14, "speed_km_per_s": 2.3, "lifetime_ps": 290, "percent_of_heat": 2.7}, {"branch": 1, "at": "q = (1/7, 1/7, 0)", "equivalent_wavevectors": 4, "frequency_cm-1": 19, "speed_km_per_s": 2.2, "lifetime_ps": 160, "percent_of_heat": 2.5}, {"branch": 1, "at": "q = (1/7, 0, 0)", "equivalent_wavevectors": 2, "frequency_cm-1": 14, "speed_km_per_s": 2.4, "lifetime_ps": 240, "percent_of_heat": 2.5}, {"branch": 3, "at": "q = (1/7, 0, 1/5)", "equivalent_wavevectors": 4, "frequency_cm-1": 36, "speed_km_per_s": 4.2, "lifetime_ps": 35, "percent_of_heat": 1.9}], "heat_capacity_weighted_anharmonic_linewidth_percent_of_frequency": 0.93, "cubic_forces_at_classical_thermal_displacements_percent_of_harmonic": 19, "four_phonon_percent_of_heat_carrying_phonons_scattering": 6, "tunnelling_percent_of_conductivity": 4}, "structure": {"cell": {"a": 8.254, "b": 8.269, "c": 11.444}, "sites": [["Ca", "4a", 0, 0, 0], ["Y", "4b", 0, 0, 0.5], ["Y", "4c", 0.25, 0.25, 0.25], ["Se", "8h", 0, 0.0113, 0.2534], ["Se", "8i", 0.2434, 0.25, 0.5011]], "relaxed_in": "r²SCAN+rVV10", "starting_structure": "a calculated one from the Alexandria database"}, "ground_state": {"method": "r²SCAN+rVV10", "program": "dft", "energy_above_hull_meV_per_atom": 18, "magnetic_order": "none"}, "notes_on_the_results": {"notes": ["The conductivity would be 7% higher without four-phonon scattering, and unchanged in the relaxation-time approximation.", "Our own correction for the longest sound waves, which phono3py's mesh samples poorly, gives 12% of the conductivity.", "The grains' walls are taken to scatter every phonon. The conductivity in grains includes 0.19 W/(m K) of tunnelling, which was calculated again with the walls' scattering added to the modes' widths. The values by axis within one grain include tunnelling.", "Tunnelling isn't calculated again for the mean values without four-phonon scattering and with one isotope of each element, but is held at 0.18 W/(m K).", "By the fitted force constants, the lowest optical mode at Γ is 62 cm⁻¹, with 50% of its kinetic energy on Y (43% on Y1) and 44% on Se (39% on Se1); and the lowest mode of the waves that double the cell, at the zone-boundary point q = (0, 0, 1), is 30 cm⁻¹, with 50% of its kinetic energy on Se (37% on Se2 and 13% on Se1), 34% on Y (34% on Y1) and 16% on Ca. Under 40 cm⁻¹ the fit can be off by tens of cm⁻¹, and can hide a weak instability. A mode can be low because its atoms are heavy, so these shares needn't show which atom is held most loosely.", "A separate calculation of its harmonic spectrum, by frozen waves, found no imaginary mode at its own wavevectors.", "The remaining notes are on the crystal's structure and ground state.", "The crystal lies 18 meV per atom above another structure of this formula, one built by analogy with a form of CaY₂S₄, in space group Pnma."]}, "run_times": {"this_property": ["Drawing of randomly displaced supercells: 2 s on 4 vCPUs (AMD EPYC).", "r²SCAN+rVV10 single point, 104 runs: from 8 s (42 atoms, 4 k-points) to 53 s (70 atoms, 12 k-points) on 16 vCPUs, summing to 35 min.", "r²SCAN DFPT permittivity and Born charges with their ground state (14 atoms, 4×4×4 k-mesh, further k-points of its own for the field's response): 53 s on 16 vCPUs (AMD EPYC).", "phono3py and FourPhonon, phonon Boltzmann transport with three-phonon scattering and randomly sampled four-phonon processes, after a fit of force constants to given forces (14 atoms, 490 three-phonon q-points): 5.7 min on 16 vCPUs (AMD EPYC).", "Together these used 11 vCPU-hours."]}}